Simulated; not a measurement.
{"property": "capture of carriers at a defect's level", "host": "wurtzite GaN", "formula": "GaN", "space_group": "P6_3mc", "defect": "B on a site of Ga next to an interstitial Be", "symbol": "B_Ga–Be_i", "level": "(+1/0)", "method": "Every value is calculated by DFT, and not measured, in our plane-wave PAW DFT code. Each is under its method's name: the screened hybrid HSE06; DD-r²SCAN, which is r²SCAN with a share of 1/ε∞ = 0.184 of unscreened exact exchange; the middle-range hybrid HISS; or plain r²SCAN, whose gap is too narrow. The cell has 156 sites, on r²SCAN's lattice, with one mean-value k-point and smooth cutoffs centred on 480 eV (HSE06 and HISS) and 510 eV (DD-r²SCAN and r²SCAN). Each charge's start came from a search of many sites, shapes and spins in r²SCAN and HSE06, on an earlier build. HSE06 relaxed those starts. To find two states that a downhill path joins, one charge's structure is then given the other charge and relaxed. Each method relaxed both states at those spins, and followed each along the line through the minima, with closed shells kept unpolarised. Lower electronic states were searched for at both minima's structures, and not at the other points. The points take a looser SCF tolerance than the default, which moved a test's energy by under 0.2 meV. Where the carrier leaves its orbital on the defect, the difference of the two curves is extended as a straight line. Levels have Kumagai and Oba's correction (Phys. Rev. B 89, 195205), and count from that method's own band edges. The ions beyond the cell are added, as a second vibration that a point charge displaces, to the relaxation energies, Huang–Rhys factors, light, barriers and cross-sections. Cross-sections follow Alkauskas, Yan and Van de Walle (Phys. Rev. B 90, 075202), on each method's anharmonic curves. All take HSE06's electron–phonon coupling with the bands within 26 meV of the edge, uncorrected for the cell's charge, and a point charge's Sommerfeld factor at HSE06's harmonic mean mass. That analysis is by our own code. There is no spin–orbit coupling, dispersion term, vibrational entropy or narrowing of the gap by vibrations.", "lab_check": {"result": "This kind missed most of the marks that were set before it was compared with measurements. Only its levels passed. The figures are HSE06's, mostly for Si, Ge and GaN, and no gate oxide or silicon nitride was checked.", "levels": "Passed in HSE06 and DD-r²SCAN, and missed in the other two. 55 of 57 were found, and missed by 0.13 eV on average (10% of the gap), and by up to 0.67. DD-r²SCAN's missed by 0.13, HISS's by 0.18 and r²SCAN's by 0.28. Differences within a host missed by 0.14 eV, which is 90% of their mean size, though those over 0.2 eV had the right sign in 93% of pairs. The only three in oxides (Ga₂O₃ and ZnO) were all about 0.4 eV too shallow (34 to 71% of their depth). HSE06's gaps of GaN and AlN are 8% too narrow, and the other hybrids' 5 to 16% too wide. Oxides' gaps may be further off.", "relaxation_energies": "Missed. 20 were too large by 0.17 eV on average (53% of the measured mean), as an offset and not a factor, and the other hybrids' were larger still. In GaN about 0.07 eV of that comes from how the measured ones are defined. Changes within a host were good to 28%, and those over 0.1 eV had the right sign in 96% of pairs. Ten phonon energies were 37% too low, largely as they leave out the ions beyond the cell.", "light": "Missed. All 16 energies were too low, by 0.45 eV on average (17%; DD-r²SCAN's missed by 12% and HISS's by 11%) and by up to 1.3 in ZnO, though changes over 0.2 eV within a host all had the right sign. Ten widths in GaN were within 11% on average, but their order was unreliable.", "cross_sections": "Missed badly. 30 of 44 got a value. The 16 that release under three times their relaxation energy were off by a median factor of 10, and by up to 10⁵. The other 14 were off by a median factor of about 6,000, and by up to 10¹⁰ or more, nearly all too low, as were all 7 at attractive centres.", "barriers": "Missed. The cross-sections' own had a value for only 11, which missed by 0.02 eV on average, or as much as their size. Of the 16 classical barriers on the curves, 8 were under 0.1 eV, and the rest were 0.12 to 2.3 eV. So a high barrier or a small cross-section here doesn't show that the real capture is slow."}, "known_error": "A random sample, of 69 levels of 25 defects, was repeated in HSE06 in a cell about twice as large, at one k-point. In gaps over 2 eV the levels moved by 0.3% of the gap on average, the relaxation energies by 1.5% of their mean and the barriers by 5% of theirs. In narrower gaps those were 1.3%, 7% and 27%, the last mostly in a few cases. Cross-sections typically moved under twofold, but at worst by over 10⁵ (in Ge). By the later, fuller set of those repeats, about one in nine distances between the minima, and one in seven Huang–Rhys factors, moved by 10% or more. Searching 26 crossings in all coordinates changed their barriers by about 20% of their mean, and lowered 5 by over 0.1 eV. In a small cell, VASP's HSE06 repeated 172 sums of the two relaxation energies to 0.3% of their mean in the wider gaps, and to 0.5% in the narrower. In one more it ended in another electronic state, and was 55% higher. A barrier that rests on an extended curve is rough. Searching 61 defects again, with three times the random moves, found a lower state at 7 of their 183 stable charges (4%).", "definitions": "Q is the mass-weighted distance along the straight line from the higher charge's minimum (x = 0) to the lower's (x = 1). A charge's relaxation energy is its energy at the other's structure above its own minimum. Its phonon energy is from the cell's curvature along Q about that minimum, and its Huang–Rhys factor counts the phonons in its relaxation. A barrier on the curves is the least classical energy at which the two states meet, with the carrier at its band's edge. Tunnelling or a crossing off the line can make a real activation energy far lower, and a repulsive centre's field adds to it. Marcus's is (released − λ)²/4λ, for the mean relaxation energy λ, where the two are within twofold. A capture is inverted if it releases more than the final charge's relaxation energy. Light's energies are vertical ones, between the level and that band's edge. They're given where they lie in the gap and both charges keep the carrier on the defect, and don't show that it glows. A width is at half height, for a Gaussian. It takes one vibration along the line for all those in the cell, and so is narrower than they would give wherever soft and stiff ones both take part. A cross-section is for direct capture by many phonons alone, into one final structure, and is the coefficient over √(3kT/m), with the density-of-states mass. It leaves out capture through excited or hydrogen-like states, other vibrations, Auger capture and light, so a real one can be far larger. The carrier is taken to be in its band, though many oxides trap holes by themselves. A host's atom between the sites, with an empty site beside it, has sometimes just swung aside by about 1 Å, with its bonds whole. A small v is a vacancy.", "notes_with_values_in_HSE06_unless_they_name_another_method": ["Some of these results are doubtful; see the notes after them."], "band_gap_eV": {"HSE06": 3.21, "DD-r²SCAN": 3.69, "HISS": 4.06, "r²SCAN": 2.36}, "level_above_valence_band_eV": {"HSE06": 2.57, "DD-r²SCAN": 2.87, "HISS": 3.03, "r²SCAN": 2.04}, "distance_between_the_minima_u½Å": {"HSE06": 2.08, "DD-r²SCAN": 2.07, "HISS": 2.05, "r²SCAN": 2.05}, "longest_move_of_an_atom_Å": {"HSE06": 0.21, "DD-r²SCAN": 0.21, "HISS": 0.21, "r²SCAN": 0.21}, "part_of_each_relaxation_energy_from_ions_beyond_the_cell_eV": 0.14, "states": [{"charge": 1, "net_spin_μB": 1, "structure_in_HSE06": "One Be lies between the sites, with 2 N at 1.59 to 1.62 Å, 1 B at 2.01 Å and 3 Ga at 2.22 to 2.58 Å. One B lies 0.82 Å from a 4-fold site of Ga, with 3 N at 1.48 to 1.51 Å and 1 Be at 2.01 Å. Those two atoms are 2.01 Å apart. Of the host's other atoms, these have drawn apart: Ga–N from 1.95 to 2.92 Å.", "relaxation_energy_eV": {"HSE06": 0.85, "DD-r²SCAN": 0.88, "HISS": 0.95, "r²SCAN": 0.79}, "phonon_energy_meV": {"HSE06": 37, "DD-r²SCAN": 38, "HISS": 40, "r²SCAN": 35}, "Huang_Rhys_factor": {"HSE06": 21.0, "DD-r²SCAN": 21.0, "HISS": 22.0, "r²SCAN": 20.0}}, {"charge": 0, "net_spin_μB": 0, "structure_in_HSE06": "One Be lies between the sites, with 2 N at 1.64 to 1.66 Å, 1 B at 2.00 Å and 1 Ga at 2.10 Å. One B lies 0.88 Å from a 4-fold site of Ga, with 3 N at 1.43 to 1.52 Å and 1 Be at 2.00 Å. Those two atoms are 2.00 Å apart. Of the host's other atoms, these have drawn apart: Ga–N from 1.95 to 2.98 Å.", "relaxation_energy_eV": {"HSE06": 0.78, "DD-r²SCAN": 0.82, "HISS": 0.91, "r²SCAN": 0.67}, "phonon_energy_meV": {"HSE06": 38, "DD-r²SCAN": 39, "HISS": 41, "r²SCAN": 36}, "Huang_Rhys_factor": {"HSE06": 19.0, "DD-r²SCAN": 19.0, "HISS": 20.0, "r²SCAN": 16.0}}], "electron_capture": {"reaction": "B_Ga–Be_i(+1) + e⁻ → B_Ga–Be_i(0)", "centre": "attractive", "energy_released_eV": {"HSE06": 0.65, "DD-r²SCAN": 0.82, "HISS": 1.03, "r²SCAN": 0.32}, "barrier_on_the_curves_eV": {"HSE06": 0.01, "DD-r²SCAN": 0.0, "HISS": 0.0, "r²SCAN": 0.06}, "Marcus's_barrier_eV": {"HSE06": 0.01, "DD-r²SCAN": 0.0, "HISS": 0.0, "r²SCAN": 0.06}, "emitted_light_eV": {"HISS": 0.11}, "absorbed_light_that_frees_the_carrier_eV": {"HSE06": 1.5, "DD-r²SCAN": 1.7, "HISS": 1.97, "r²SCAN": 1.11}, "doubts_on_the_cross_section": "A value over 2.1e-13 cm² passes what s-wave scattering allows at 300 K, so it only shows that the capture is very fast.", "direct_multiphonon_cross_section_at_300_K_cm²": {"HSE06": 6.5e-13, "DD-r²SCAN": 8.8e-13, "HISS": 7.7e-13, "r²SCAN": 9.4e-14}, "its_range_among_the_hybrids_in_decades": 0.1, "in_HSE06": {"coupling_eV_per_u½Å": 0.15, "coupling_taken_at": "B_Ga–Be_i(0)", "Sommerfeld_factor_at_300_K": 7.4, "coefficient_at_300_K_cm³_per_s": 1.7e-05, "cross_section_cm²": {"150 K": 1.5e-12, "450 K": 3.9e-13}, "its_activation_energy_near_300_K_eV": -0.03}}, "hole_capture": {"reaction": "B_Ga–Be_i(0) + h⁺ → B_Ga–Be_i(+1)", "centre": "neutral", "energy_released_eV": {"HSE06": 2.57, "DD-r²SCAN": 2.87, "HISS": 3.03, "r²SCAN": 2.04}, "Marcus's_barrier_eV": {"HSE06": 0.94, "DD-r²SCAN": 1.2, "HISS": 1.19, "r²SCAN": 0.59}, "emitted_light_eV": {"HSE06": 1.71, "DD-r²SCAN": 1.99, "HISS": 2.08, "r²SCAN": 1.25}, "its_width_at_0_K_eV": {"HSE06": 0.47, "DD-r²SCAN": 0.48, "HISS": 0.5, "r²SCAN": 0.45}, "absorbed_light_that_frees_the_carrier_eV": {"DD-r²SCAN": 3.69, "HISS": 3.94}, "doubts_on_the_cross_section": "In HSE06 the capture releases over three times its relaxation energy, where one vibration gives far too little, and other routes usually take over.", "direct_multiphonon_cross_section_at_300_K_cm²": {"HSE06": 3.1e-23, "DD-r²SCAN": "under 1e-24", "HISS": "under 1e-24", "r²SCAN": 5.9e-20}, "in_HSE06": {"coupling_eV_per_u½Å": 0.019, "coupling_taken_at": "B_Ga–Be_i(+1)", "Sommerfeld_factor_at_300_K": 1.0, "coefficient_at_300_K_cm³_per_s": 3.1e-16, "cross_section_cm²": {"150 K": 3e-24, "450 K": 4.2e-22}, "its_activation_energy_near_300_K_eV": 0.14}}, "agreement_between_methods": {"the_level_lies": {"in the gap's upper half": "HSE06, DD-r²SCAN, HISS and r²SCAN"}, "the_lower_barrier_on_the_curves_is": {"the electron's": "HSE06, DD-r²SCAN, HISS and r²SCAN"}, "the_electron's_capture_is": {"not inverted": "HSE06 and r²SCAN", "inverted": "DD-r²SCAN and HISS"}, "the_hole's_capture_is": {"inverted": "HSE06, DD-r²SCAN, HISS and r²SCAN"}, "range_of_λ_among_the_hybrids_as_percent_of_its_mean": 13}, "atoms_in_HSE06": {"orbital_that_takes_the_carrier": "By Löwdin's projections at x = 0.5 and one k-point, which can make like atoms differ, it has 38% on Ga1 (mostly p), 8% on N5 (mostly p), 8% on Be1 (mostly s), 8% on N6 (mostly p), 6% on B1 (mostly p) and 5% on N1 (mostly p), and 6% on the half of the atoms that is furthest from the defect.", "bonds_and_near_distances_that_change_most_Å_from_+1_to_0": ["Ga1–Be1 2.218 → 2.101", "Ga1–N6 1.950 → 2.030", "N5–Ga1 1.952 → 2.031", "Ga2–Be1 2.580 → 2.652", "Ga3–Be1 2.581 → 2.652", "N4–Be1 1.590 → 1.658"], "columns": "atom | place at x = 0, in Å from the defect's middle | move to x = 1, in Å | moments at x = 0 and 1, in μB | Bader charges likewise", "nearest_atoms": ["B1 | 0.79 -0.46 -0.41 | 0.05 -0.03 -0.05 | 0.04 0.00 | 2.19 2.18", "Be1 | -0.79 0.46 0.41 | 0.11 -0.07 0.08 | 0.14 0.00 | 1.63 1.62", "N1 | 0.50 -0.29 1.03 | 0.18 -0.10 -0.07 | 0.08 0.00 | -2.13 -2.13", "N3 | 1.63 0.63 -1.03 | 0.03 0.01 -0.04 | 0.01 0.00 | -1.88 -1.87", "N4 | -1.56 0.90 -0.91 | 0.05 -0.03 0.04 | 0.01 0.00 | -1.92 -1.87", "Ga2 | -1.57 2.79 -0.38 | 0.01 -0.03 0.05 | 0.01 0.00 | 1.68 1.67", "Ga3 | -3.20 -0.03 -0.38 | 0.03 0.01 0.05 | 0.01 0.00 | 1.68 1.67", "N5 | -1.57 2.81 1.58 | -0.04 0.05 0.02 | 0.10 0.00 | -1.67 -1.69", "N6 | -3.23 -0.04 1.58 | -0.05 0.01 0.02 | 0.10 0.00 | -1.67 -1.69"]}, "curves_in_HSE06": {"columns": "x | Q in u½Å | the cell's energy in eV above its own minimum, of B_Ga–Be_i(+1) | of B_Ga–Be_i(0). Brackets mark a point that the curve leaves out, as one charge's electrons are changing their state there or before it, and a dash one that wasn't obtained.", "points": ["-3.00 | -6.23 | 3.343 | –", "-1.60 | -3.32 | 1.144 | (2.207)", "-0.96 | -1.99 | 0.562 | (1.705)", "-0.45 | -0.93 | 0.133 | (1.164)", "0.00 | 0.00 | 0.000 | 0.638", "0.25 | 0.52 | 0.044 | 0.378", "0.50 | 1.04 | 0.176 | 0.175", "0.75 | 1.56 | 0.398 | 0.045", "1.00 | 2.08 | 0.710 | 0.000", "1.45 | 3.01 | 1.482 | 0.149", "1.89 | 3.93 | 2.516 | 0.605", "2.35 | 4.89 | 3.818 | 1.400", "2.84 | 5.90 | (5.303) | 2.597"]}, "host_crystal": {"primitive_cell_Å": ["3.1839 0.0000 0.0000", "-1.5920 2.7574 0.0000", "0.0000 0.0000 5.1846"], "supercell_matrix": [[3, -1, 1], [-2, -3, 2], [1, -2, -2]], "nearest_image_Å": 12.6, "means_over_directions_in_r²SCAN": {"optical_permittivity": 5.43, "static_permittivity": 9.95, "mean_longitudinal_optical_phonon_meV": 91}, "masses_of_one_band_and_valley_in_HSE06": {"electron": {"density_of_states": 0.2, "harmonic_mean": 0.2}, "hole": {"density_of_states": 1.4, "harmonic_mean": 0.51}}}, "notes_on_the_results": {"notes_with_values_in_HSE06_unless_they_name_another_method": ["This B_Ga–Be_i(+1) lies 0.07 eV above the lowest that was found at that charge, and so is metastable. The level between the two charges' lowest states is at 2.63 eV from the valence band's edge.", "B_Ga–Be_i(+1) is never the lowest charge (a negative U), by at least 0.25 eV: +2 and 0 are equal at 2.88 eV from the valence band's edge."]}, "run_times": ["HSE06 relaxation and search for lower electronic states in our DFT code, 4 runs (157 atoms): 23 to 38 s each on one H100.", "HSE06 in our DFT code: both charges' relaxations, the points of both curves, and the searches for lower electronic states (157 atoms): 181 s on one H100.", "HSE06 relaxation of the perfect supercell, and band edges in the primitive cell, in our DFT code (156 atoms): 19 s on one H200.", "HSE06 electron–phonon couplings with the band edges in our DFT code (157 atoms): 120 s on one H100.", "DD-r²SCAN in our DFT code: both charges' relaxations, the points of both curves, and the searches for lower electronic states (157 atoms): 209 s on one H100.", "DD-r²SCAN relaxation of the perfect supercell, and band edges in the primitive cell, in our DFT code (156 atoms): 17 s on one H200.", "HISS in our DFT code: both charges' relaxations, the points of both curves, and the searches for lower electronic states (157 atoms): 229 s on one H100.", "HISS relaxation of the perfect supercell, and band edges in the primitive cell, in our DFT code (156 atoms): 28 s on one H200.", "r²SCAN in our DFT code: both charges' relaxations, the points of both curves, and the searches for lower electronic states (157 atoms): 905 s on 32 vCPUs (AMD EPYC 9755).", "r²SCAN relaxation of the perfect supercell, and band edges in the primitive cell, in our DFT code (156 atoms): 12 s on one H200."]}